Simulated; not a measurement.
{"formula": "Ba3Cu4As4", "space_group": "C2/m", "property": "plasma frequency and Fermi velocity", "method": {"name": "r²SCAN", "program": "The DFT code and BoltzTraP2 26.3.1", "known_error": "In our tests on 28 metals, its plasma frequencies missed the measured ones by 13% in the median and were mostly too high, most of all in the magnets Fe and FeSn, at 1.7 and 2.6 times the measured."}, "notes": ["BoltzTraP2 interpolated the bands from 613 irreducible k-points. The sums over the Fermi surface are at 300 K, without spin–orbit coupling. The plasma frequency is Drude's, unscreened. All electrons are taken to have one mean free path λ, which isn't calculated. Correlations that make electrons heavier are left out."], "values": {"plasma_frequency_eV": 1.88, "rms_fermi_velocity_1e5_m_per_s": 4.58, "resistivity_times_mean_free_path_1e-16_ohm_m2": 67.8, "lowest_plasma_frequency_eV": 0.67, "highest_plasma_frequency_eV": 2.88, "resistivity_times_mean_free_path_along_best_axis_1e-16_ohm_m2": 31.6, "resistivity_times_mean_free_path_along_worst_axis_1e-16_ohm_m2": 444}, "structure": {"cell": {"a": 25.205, "b": 4.273, "c": 4.893, "beta": 97.85}, "sites": [["Ba", "2a", 0, 0, 0], ["Ba", "4i", 0.3464, 0, 0.8896], ["Cu", "4i", 0.0952, 0, 0.5672], ["Cu", "4i", 0.2616, 0, 0.371], ["As", "4i", 0.1915, 0, 0.6691], ["As", "4i", 0.4479, 0, 0.4621]], "relaxed_in": "r²SCAN", "starting_structure": "a calculated one from the Alexandria database"}, "ground_state": {"method": "r²SCAN", "program": "dft", "energy_above_hull_meV_per_atom": 22, "magnetic_order": "none"}, "notes_on_the_results": {"notes": ["The plasma frequency is 2.88 eV along b, 1.36 at 5° from c and 0.67 at 5° from the normal to the bc plane, with a root mean square of 1.88. On their own k-mesh, these sums have 0.15 states per eV and atom at the Fermi level.", "The resistivity times λ is 31.6 × 10⁻¹⁶ Ω m² along b, 96.0 at 4° from c and 444 at 4° from the normal to the bc plane, with a harmonic mean of 67.8."]}, "run_times": {"this_property": ["r²SCAN single point with band energies, 5 runs (11 atoms, 200 k-points): from 16 s (bands at 85 k-points) to 39 s (bands at 613 k-points) on 16 vCPUs (AMD EPYC), summing to 2.5 min.", "BoltzTraP2, band interpolation and Boltzmann transport, 3 runs (11 atoms, 4 bands): from 2 s (85 irreducible k-points) to 3 s (613 irreducible k-points) on 4 vCPUs (Intel Xeon), summing to 7 s.", "Together these used 40 vCPU-minutes."]}}